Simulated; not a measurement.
{"formula": "BaNi4O8", "space_group": "R-3m", "property": "core-level shift in X-ray photoemission", "of": {"line": "Ni 2p", "reference": "NiAl, in space group 221"}, "method": {"name": "r²SCAN without a U or spin–orbit coupling, with a core electron taken out of one atom in a supercell of 78 atoms, and the valence electrons relaxed (ΔSCF). Our own script subtracts the reference crystal's result", "program": "VASP 6.6.1, with our DFT code and pydefect 0.10.1 for a charged supercell's images", "known_error": "Our only tests on magnets were ten lines of Fe, Co, Ni, NiO, Co₃Sn₂S₂, CuBi₂O₄ and VN (to which r²SCAN gives moments), of which divalent Cu's lay 1.5 eV below the measured one, and the others from 0.7 below to 0.4 above, while in ionic oxides without moments most lines were about 1 eV too high."}, "notes": ["The hole leaves the supercell charged. The screening part includes a correction of +0.33 eV for its periodic images, with the electrons' permittivity of 3.4 to 8.0 that our DFT code gives in PBEsol+U.", "Counted from the valence band's top, as the known error's measurements of such crystals are too, a shift tells as much of that top as of the atom's charge. Counted from the Fermi level, as most spectra are, the line would lie higher by up to that top's real distance from the conduction band. The top is r²SCAN's, whose error differs between kinds of state, so a small shift between two crystals with unlike tops may be the functional's.", "A positive shift is a higher binding energy than the reference's. The initial-state part is from the level's depth in the ground state, and the screening part is positive where the hole is screened less well than in the reference. Satellites, vibrations and surfaces are left out.", "The level's depth is from the crystal's own cell, and the screening part from two runs of the supercell with the same settings, with the hole and without. There the hole's atom is a species of its own, and the others may have softer PAW files.", "The reference was calculated at its measured structure.", "The remaining notes are on the crystal's structure and ground state.", "In our tests on oxides of divalent Mn or Ni, the gap in r²SCAN with a U was mostly too narrow, by up to 1.8 eV.", "r²SCAN+U can choose the wrong magnetic order, or give one to a crystal that really has none."], "caution": "Some of these results are doubtful; see the notes after them.", "values": {"binding_energy_shift_eV": null, "counted_from": "the valence band's top", "reference_counted_from": "the Fermi level"}, "structure": {"cell": {"a": 5.674, "c": 19.099}, "sites": [["Ba", "3a", 0, 0, 0], ["Ni", "3b", 0, 0, 0.5], ["Ni", "9d", 0.5, 0, 0.5], ["O", "6c", 0, 0, 0.2168], ["O", "18h", 0.1565, 0.8435, 0.1151]], "relaxed_in": "r²SCAN+U (U = 2.4 eV on Ni)", "starting_structure": "a calculated one from the Materials Project"}, "ground_state": {"method": "r²SCAN+U", "program": "our DFT code", "energy_above_hull_meV_per_atom": 48, "magnetic_order": "antiferromagnetic"}, "notes_on_the_results": {"notes": ["Without any hole, VASP's electrons ended with other moments or a much narrower gap, and so not in the crystal's own state. These numbers are that other state's, and aren't counted as this crystal's values.", "These are the figures that aren't counted. Ni1: 853.65 eV, which is 0.85 higher than in NiAl: −0.38 from the level's depth in the ground state, and +1.23 from the screening of the hole. Ni2: 854.45 eV, which is 1.65 higher than in NiAl: +2.18 from the level's depth in the ground state, and −0.52 from the screening of the hole.", "The spins were started in the crystal's antiferromagnetic order, but without its U. The reference, NiAl, is calculated with no moments allowed, so any shift includes what the moments themselves do. The calculated moment on Ni, if it is real, would split the line into a multiplet. That is left out, since the level is averaged over both spins, so a spectrum's tallest peak may lie elsewhere. The hole changes its atom's valence moment from 1.7 to 0.0 μB at Ni1 and from 0.0 to 0.9 μB at Ni2. A real line then has satellites, and this is the energy of its best screened part.", "In r²SCAN, whose gaps are usually too narrow, the hole at Ni2 pulls an empty level down to the valence band, and 0.2 electrons fall into it. That makes the energy less sure than usual. If a real hole does so too, its line has satellites, and this is the energy of its best screened part."]}, "run_times": {"this_property": ["Our DFT code, PBEsol+U DFPT permittivity and Born charges with their ground state (26 atoms, 98 k-points, 128-point k-mesh for the field's response in a reduced basis, spin-polarised): 11 min on 32 vCPUs (AMD EPYC).", "pydefect, image-charge correction: 1 s on 4 vCPUs (Intel Xeon).", "Its runs, timed or not, include those on its reference."]}}